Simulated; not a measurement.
{"formula": "V3Al", "space_group": "Pm-3n", "property": "pair of antisites", "of": {"defect": "Al and V on each other's sites", "charge": 0}, "method": {"name": "r²SCAN supercell, relaxed in a fixed cell", "program": "dft", "known_error": "It wasn't checked against measurement; in seven tests a larger cell changed it by up to 0.34 eV, and may change it by more where the two atoms aren't neighbours or leave their sites."}, "notes": ["Two nearby atoms of unlike elements, from among Al and V, were exchanged in an antiferromagnetic supercell of 64 atoms that repeats every 9.7 Å, and all atoms were relaxed in the fixed cell.", "The remaining notes are on the crystal's structure and ground state.", "A real form can lie above another if it is made at high pressure or temperature. DFT can also misrank two forms, as r²SCAN puts rutile above anatase, and hcp Co above bcc.", "r²SCAN can give a metal moments that are too large, or that the real one lacks, and can choose the wrong order."], "caution": "The crystal's structure or ground state is in some doubt; see the notes after the results.", "values": {"energy_to_exchange_two_nearby_atoms_eV": 0.44}, "structure": {"cell": {"a": 4.843}, "sites": [["V", "6c", 0.25, 0, 0.5], ["Al", "2a", 0, 0, 0]], "relaxed_in": "r²SCAN", "starting_structure": "a calculated one from the Materials Project"}, "ground_state": {"method": "r²SCAN", "program": "dft", "energy_above_hull_meV_per_atom": 96, "magnetic_order": "antiferromagnetic"}, "notes_on_the_results": {"notes": ["The cheapest pair is Al–V (2.68 Å), whose exchange takes 0.44 eV.", "The mean distance to the atoms that were nearest to each site goes from 2.71 to 2.67 Å with V on Al's site (1 Al and 11 V) and from 2.55 to 2.65 Å with Al on V's site (3 V and 1 Al).", "The exchanged atoms' moments: V +0.1 μB, against −1.2 on its own site. Each is counted in a sphere whose size follows the atom's shortest bond, so part of a change can come from that. It has a net moment of 0.79 μB.", "A learned potential (PET-OMat) gave DFT its first guesses, and found no other low minimum by pushing the atoms around this pair, leaving aside any in which it goes back. Also relaxed: Al–V (2.74 Å), 0.01 eV higher.", "The remaining notes are on the crystal's structure and ground state.", "The crystal lies 96 meV per atom above another structure of this formula, one from our own calculations in space group Fm-3m.", "In its magnetic order, a distortion strains the crystal by up to 0.9% and shifts atoms by up to 0.06 Å, which is averaged out in the structure that is given."]}, "run_times": {"this_property": ["The learned potential PET-OMat, relaxations of a supercell with an antisite pair (64 atoms, 2 defect positions): 28 s on 16 vCPUs (AMD EPYC).", "r²SCAN relaxation in a fixed cell, 3 runs (64 atoms, 3×3×3 k-mesh, spin-polarised): from 5.0 min (5 steps) to 7.8 min (6 steps) on 16 vCPUs (AMD EPYC), summing to 19 min.", "r²SCAN single point, 5 runs (spin-polarised): from 18 s (8 atoms, 1,568 k-points) to 5.3 min (64 atoms, 3×3×3 k-mesh) on 16 vCPUs, summing to 18 min.", "r²SCAN single point (8 atoms, 6×6×6 k-mesh, spin-polarised): 16 s on 4 vCPUs (AMD EPYC).", "r²SCAN single point, 2 runs (64 atoms, 196 k-points, spin-polarised): 12 min each on 32 vCPUs (AMD EPYC).", "Together these used 23 vCPU-hours.", "Its runs, timed or not, include those on the perfect crystal."]}}